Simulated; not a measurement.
{"formula": "LaNiZn11", "space_group": "C2/m", "property": "relaxed structure and formation energy", "method": {"name": "r²SCAN", "program": "dft", "known_error": "On alloys and other crystals with few anions or none in our tests, it missed measured formation enthalpies by 0.05 eV per atom and volumes by 1.5% on average. Its competing phases and elements may have used any of our builds. Put on one zero, their energies agreed within 0.13 meV per atom in nine of ten, but about one magnetic run in fifty ended in another state."}, "notes": ["A learned potential took the relaxation's first steps, and DFT finished it. No distortion of lower symmetry was looked for, except any that an order of spins or orbitals brings, so the crystal may be unstable against one.", "The hull is built from a list of measured and predicted phases of these elements, in the same method. Most of those were relaxed by a learned potential and then loosely by DFT, which in a few left the potential's cell as it was.", "In our tests the cohesive energies of 22 transition metals missed by 0.4 eV per atom on average, and a compound carries its elements' errors in proportion.", "The states at the Fermi level are averaged over about 0.1 eV.", "A label such as Zn1 counts that element's sites, in the structure's order.", "The formation energy is relative to double hcp La, ferromagnetic fcc Ni and hcp Zn.", "Our list of phases has no other structure of this formula, so none was compared."], "values": {"formation_energy_eV_per_atom": -0.24, "energy_above_hull_meV_per_atom": 63, "cohesive_energy_eV_per_atom": 2.15, "band_gap_eV": 0.0, "states_at_fermi_level_per_eV_per_atom": 0.35, "unenhanced_sommerfeld_coefficient_mJ_per_K2_per_mol_of_atoms": 0.82, "density_g_per_cm3": 7.64, "volume_Å3_per_atom": 15.32, "magnetic_order": "none", "dimensions_of_bonding": 3, "is_polar": false, "nearest_neighbours_Å": {"Ni–Zn": 2.49, "Zn–Zn": 2.49, "La–Zn": 3.18}, "neighbours": {"La": "18 Zn at 3.18 to 3.40 Å and 2 Ni at 3.41 Å", "Ni": "10 Zn (2 at 2.49, 4 at 2.51 and 4 at 2.65 Å) and 2 La at 3.41 Å [icosahedron]", "Zn1": "2 Ni at 2.49 Å, 8 Zn (4 at 2.55 and 4 at 2.70 Å) and 2 La at 3.40 Å [icosahedron]", "Zn2": "10 Zn at 2.49 to 2.82 Å and 2 La at 3.39 Å [icosahedron]", "Zn3": "1 Ni at 2.51 Å, 9 Zn at 2.55 to 2.94 Å and 2 La at 3.20 and 3.23 Å [distorted icosahedron]", "Zn4": "12 Zn at 2.60 to 3.15 Å, 1 Ni at 2.65 Å and 1 La at 3.18 Å"}, "lowest_mixture_of_other_formulas": [{"formula": "LaNiZn12", "space_group": "Fm-3c", "share_of_atoms": 0.881, "formation_energy_eV_per_atom": -0.299, "structure_is_by_analogy": true}, {"formula": "LaNi2Zn9", "space_group": "I4_1/amd", "share_of_atoms": 0.084, "formation_energy_eV_per_atom": -0.315, "structure_is_from": "Alexandria"}, {"formula": "LaZn4", "space_group": "Cmcm", "share_of_atoms": 0.035, "formation_energy_eV_per_atom": -0.372, "structure_is_from": "the Materials Project"}], "energy_above_that_mixture_meV_per_atom": 63}, "structure": {"cell": {"a": 4.979, "b": 12.622, "c": 6.791, "beta": 111.05}, "sites": [["La", "2a", 0, 0, 0], ["Ni", "2d", 0, 0.5, 0.5], ["Zn", "2c", 0, 0, 0.5], ["Zn", "4e", 0.25, 0.25, 0], ["Zn", "8j", 0.1091, 0.3889, 0.2319], ["Zn", "8j", 0.1942, 0.1743, 0.3613]], "relaxed_in": "r²SCAN", "before_relaxation": {"source": "a calculated one from the Alexandria database", "space_group": "C2/m", "cell": {"a": 5.009, "b": 12.89, "c": 6.87, "beta": 110.52}, "sites": [["La", "2a", 0, 0, 0], ["Ni", "2d", 0, 0.5, 0.5], ["Zn", "2c", 0, 0, 0.5], ["Zn", "4e", 0.25, 0.25, 0], ["Zn", "8j", 0.1064, 0.3908, 0.2286], ["Zn", "8j", 0.192, 0.1732, 0.3626]]}}, "notes_on_the_results": {"notes": ["The relaxed crystal is itself among the listed phases, one from Alexandria.", "No lower state came from starting with parallel or opposed spins."]}, "run_times": {"relaxation_and_ground_state": ["The learned potential PET-OMat, first guess at the structure, which DFT may not use (13 atoms): 7 s on 4 vCPUs (AMD EPYC).", "r²SCAN single point, 2 runs (13 atoms): 18 s (192 k-points, light settings) and 21 s (48 k-points, spin-polarised) on 4 vCPUs (AMD EPYC).", "r²SCAN single point, 8 runs: from 11 s (13 atoms, 192 k-points, spin-polarised, light settings) to 30 s (26 atoms, 96 k-points, spin-polarised, light settings) on 16 vCPUs (AMD EPYC), summing to 2.4 min.", "r²SCAN relaxation, 2 runs (13 atoms): 13 s (192 k-points, 6 steps) and 24 s (450 k-points, 4 steps) on 16 vCPUs (AMD EPYC).", "r²SCAN single point with band energies (13 atoms, 240 k-points, bands at 338 k-points): 24 s on 16 vCPUs (AMD EPYC).", "Together these used 57 vCPU-minutes."]}}